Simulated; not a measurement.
{"property": "segregation of a dopant, solute or vacancy to a planar fault", "host": "Cu", "host_structure": "fcc", "fault": "coherent twin boundary on (1 1 1)", "guest": "W on a site of Cu", "series": ["Guests on sites of Cu at the coherent twin boundary on (1 1 1) in fcc Cu"], "definition": "A segregation energy is that of the cell with the guest at a site, less that with it at the reference, 8.3 Å from the fault's middle. A negative one means that the fault binds the guest.", "method": "r²SCAN, with plane waves and PAW, in a fixed periodic cell of 192 sites, in which the faults lie 17 Å apart and the guest 8.8 Å from its images. The learned potential PET-MAD, which knows no charge, relaxed 15 starts, with the guest or its neighbours pushed off each site. r²SCAN relaxed every atom, from each ideal site, keeping each start's symmetry. The plane waves faded out smoothly about a cutoff of 450 eV, with Gaussian smearing of 0.2 eV, and energies are taken to zero width. It was relaxed on 4×4×1 k-points, and its energy is on 7×7×2. The DFT code's search for lower electronic states ran on each final structure, on the coarser mesh, and included magnetic ones. PBEsol and RPBE repeated the main sites as single points on r²SCAN's structures, at 360 and 360 eV. The structures were scaled by 0.997 for PBEsol and 1.027 for RPBE, which brings the pure host to that functional's own volume. There is no spin–orbit coupling, and no vibration or temperature. Neighbours are listed out to 3.08 Å, or to 1.22 times the nearest one's distance if that is more.", "known_errors": "No segregation energy has been checked directly. The changes that they imply in an intrinsic fault's energy missed their check against four measured alloys of Cu and Ag, with 5 to 10% of solute: all fell, as measured, but the median error was 75% (8 mJ/m²), and the three of Cu fell too far. Wider or longer cells, or denser k-meshes, moved the energies of ten substitutional solutes in nonmagnetic elemental metals by 0.005 eV (5%) on average, and at most by 0.02. Larger cells weren't tried in compounds. A search with three times the starts and no symmetry changed one of 13 cases drawn at random, none of them an interstitial, by over 0.01 eV. That was Ni in TiN, by 0.06, which can leave its site in several directions. A metal's expansion is an estimate, corrected by the finer mesh's stress and a guessed stiffness, and can differ by 0.05 Å from its relaxed structure's.", "segregation_energy_on_the_site_nearest_the_fault's_middle_eV": {"r2SCAN": 0.083, "PBEsol": 0.07, "RPBE": 0.071}, "agreement": "The methods agree on the sign. They span 0.013, or 17% of their mean size.", "lowest_site_near_the_fault": {"height_ang": -4.13, "segregation_energy_eV": {"r2SCAN": -0.011, "PBEsol": -0.013, "RPBE": -0.005}}, "sites": [{"height_ang": 0.0, "segregation_energy_eV": {"r2SCAN": 0.083, "PBEsol": 0.07, "RPBE": 0.071}, "r2SCAN": {"without_the_guest": {"stacking": "hexagonal", "neighbours_ang": "12 Cu at 2.530", "bader_charge_e": 0.0}, "neighbours_ang": "6 Cu at 2.563, 6 Cu at 2.582", "move_off_the_site_ang": 0.0, "bader_charge_e": 0.59, "segregation_on_the_coarser_mesh_eV": 0.107}}, {"height_ang": -2.07, "segregation_energy_eV": {"r2SCAN": 0.005, "PBEsol": 0.004, "RPBE": 0.006}, "r2SCAN": {"without_the_guest": {"stacking": "cubic", "neighbours_ang": "9 Cu at 2.528, 3 Cu at 2.532", "bader_charge_e": 0.0}, "neighbours_ang": "6 Cu at 2.564, 6 Cu at 2.573", "move_off_the_site_ang": 0.0, "bader_charge_e": 0.58, "segregation_on_the_coarser_mesh_eV": 0.016}}, {"height_ang": -4.13, "segregation_energy_eV": {"r2SCAN": -0.011, "PBEsol": -0.013, "RPBE": -0.005}, "r2SCAN": {"without_the_guest": {"stacking": "cubic", "neighbours_ang": "12 Cu at 2.528", "bader_charge_e": 0.0}, "neighbours_ang": "6 Cu at 2.565, 6 Cu at 2.572", "move_off_the_site_ang": 0.0, "bader_charge_e": 0.58, "segregation_on_the_coarser_mesh_eV": 0.005}}, {"height_ang": -6.2, "segregation_energy_eV": {"r2SCAN": -0.007}, "r2SCAN": {"without_the_guest": {"stacking": "cubic", "neighbours_ang": "12 Cu at 2.528", "bader_charge_e": 0.0}, "neighbours_ang": "6 Cu at 2.564, 6 Cu at 2.572", "move_off_the_site_ang": 0.0, "bader_charge_e": 0.58, "segregation_on_the_coarser_mesh_eV": 0.007}}, {"height_ang": -8.26, "role": "the reference", "stands_at_eV": 0.0, "r2SCAN": {"without_the_guest": {"stacking": "cubic", "neighbours_ang": "12 Cu at 2.528", "bader_charge_e": 0.0}, "neighbours_ang": "6 Cu at 2.564, 6 Cu at 2.572", "move_off_the_site_ang": 0.0, "bader_charge_e": 0.58}}], "change_in_the_fault's_energy_for_each_percent_of_those_sites_mJ_per_m2": {"about": "It's an estimate for dilute guests spread at random, with no segregation. One part sums the energies on the 5 atomic planes of Cu nearest the fault, and is uncertain by about 1.0, from the reference alone. The other is from the fault's own stress, as each per cent changes the lattice by +0.169%, taken as alike along all axes.", "r2SCAN": 2.3, "its_parts": {"from_the_sites": 2.0, "from_the_lattice": 0.3}}, "relaxation_volume_at_the_reference_from_the_cell's_pressure_r2SCAN_ang3": 5.8, "clean_fault_r2SCAN": {"energy_mJ_per_m2": 24.3, "expansion_along_the_normal_ang": 0.01, "volume_for_each_site_ang3": 11.43}, "perfect_crystal_r2SCAN": {"space_group": "Fm-3m (225)", "unstrained_cell_to_which_the_indices_refer": {"a_ang": 3.576, "b_ang": 3.576, "c_ang": 3.576, "alpha": 90.0, "beta": 90.0, "gamma": 90.0}, "bulk_modulus_at_fixed_shape_and_sites_GPa": 162}, "structures_r2SCAN": {"about": "The atoms are those nearest the guest, in Å from it, with z along the fault's normal.", "cell_ang": [[7.585, -4.379, 0.0], [0.0, 8.759, 0.0], [0.0, 0.0, 33.043]], "at_a_height_of_0.0_ang": ["W 0.000 0.000 0.000", "Cu 1.296 2.211 0.000", "Cu 2.563 0.017 0.000", "Cu -1.267 -2.228 0.000", "Cu 1.267 -2.228 0.000", "Cu -2.563 0.017 0.000", "Cu -1.296 2.211 0.000", "Cu -1.282 0.740 -2.115", "Cu -1.282 0.740 2.115", "Cu 0.000 -1.480 -2.115", "Cu 0.000 -1.480 2.115", "Cu 1.282 0.740 -2.115", "Cu 1.282 0.740 2.115", "Cu -2.517 -1.453 -2.071", "Cu -2.517 -1.453 2.071", "Cu 2.517 -1.453 -2.071", "Cu 2.517 -1.453 2.071", "Cu 0.000 2.906 -2.071", "Cu 0.000 2.906 2.071", "Cu -3.778 -2.181 0.000", "Cu 0.000 4.363 0.000", "Cu 3.778 -2.181 0.000", "Cu -2.543 2.925 -2.081", "Cu -2.543 2.925 2.081", "Cu 1.261 -3.665 -2.081", "Cu 1.261 -3.665 2.081", "Cu -1.265 -0.730 -4.161", "Cu -1.265 -0.730 4.161", "Cu 0.000 1.460 -4.161", "Cu 0.000 1.460 4.161"], "at_the_reference": ["W 0.000 0.000 0.000", "Cu 1.282 2.221 0.000", "Cu 2.564 0.000 0.000", "Cu -1.282 -2.221 0.000", "Cu 1.282 -2.221 0.000", "Cu -2.564 0.000 0.000", "Cu -1.282 2.221 0.000", "Cu 1.284 0.741 -2.102", "Cu -1.284 -0.741 2.102", "Cu 1.284 -0.741 2.102", "Cu 0.000 -1.482 -2.102", "Cu 0.000 1.482 2.102", "Cu -1.284 0.741 -2.102", "Cu 2.524 1.457 2.072", "Cu -2.524 -1.457 -2.072", "Cu 0.000 -2.915 2.072", "Cu 2.524 -1.457 -2.072", "Cu -2.524 1.457 2.072", "Cu 0.000 2.915 -2.072", "Cu 3.793 2.190 0.000", "Cu 0.000 4.379 0.000", "Cu 3.793 -2.190 0.000", "Cu 2.539 -2.925 2.076", "Cu 1.264 -3.662 -2.076", "Cu -1.264 3.662 2.076", "Cu -2.539 2.925 -2.076", "Cu 1.264 0.730 4.150", "Cu -1.264 -0.730 -4.150", "Cu 0.000 -1.460 4.150", "Cu 1.264 -0.730 -4.150"]}, "run_times": ["r²SCAN relaxation of the perfect crystal, in the DFT code (1 atoms): 12 s on 8 vCPUs (AMD EPYC).", "r²SCAN relaxation of a fault, with single points of it and of the perfect crystal, in the DFT code, in which at least one calculation stopped for want of memory (16 atoms): 551 s on 16 vCPUs (AMD EPYC).", "a search of a guest's sites and forms on the learned potential PET-MAD (192 atoms): 65 s on 16 vCPUs (Intel Xeon).", "r²SCAN runs of the wide cell without a guest, in the DFT code, 2 runs (192 atoms): 88 to 359 s each on 16 vCPUs (AMD EPYC).", "r²SCAN relaxation and single point of a guest at one site, in the DFT code, 5 runs (192 atoms): 1,354 to 2,212 s each on 16 vCPUs (AMD EPYC).", "PBEsol search for the perfect crystal's volume, in the DFT code (1 atoms): 4 s on 8 vCPUs (AMD EPYC).", "PBEsol single points on r²SCAN's structures, in the DFT code, 4 runs (192 atoms): 501 to 1,500 s each on 16 vCPUs (AMD EPYC).", "RPBE search for the perfect crystal's volume, in the DFT code (1 atoms): 6 s on 8 vCPUs (AMD EPYC).", "RPBE single points on r²SCAN's structures, in the DFT code, 4 runs (192 atoms): 424 to 984 s each on 16 vCPUs (AMD EPYC)."]}